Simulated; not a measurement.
{"material": "amorphous Ge₃₅S₅₀Te₁₅", "nominal_atomic_percent": {"Ge": 35.0, "S": 50.0, "Te": 15.0}, "how_its_cells_were_made": "A learned potential (a NEP) cooled 6 melts of about 100 atoms (starting temperature 1200 K) at 0.7 K/ps, under 0.3 GPa, and another, PET-MAD, annealed them. VASP, in r²SCAN+rVV10 without spin, then relaxed each glass's atoms and volume at 0 K. The melts were cooled under a load, which was chosen to bring six trial glasses near their measured densities. So fast a quench leaves more disorder than a real glass has, and the composition may really crystallise or unmix.", "cell": "Number 3 of 6. One cell's values scatter about the glass's.", "atoms_in_the_cell": {"Ge": 35, "S": 50, "Te": 15}, "structure": {"method": "A learned potential's quench, last relaxed in r²SCAN+rVV10 by our DFT code.", "cubic_cell_side_angstrom": 14.195, "positions_angstrom": {"Ge": [[14.01, 4.04, 10.59], [5.88, 3.71, 2.21], [6.91, 5.36, 13.05], [1.76, 12.99, 3.05], [8.95, 4.55, 5.8], [9.03, 10.31, 9.64], [11.36, 9.74, 2.01], [8.89, 7.14, 3.19], [13.77, 4.09, 7.04], [13.32, 10.07, 13.34], [3.28, 12.33, 11.59], [10.12, 8.1, 11.51], [6.53, 12.42, 10.53], [2.64, 3.99, 14.0], [1.32, 7.13, 11.26], [7.57, 12.76, 4.71], [8.91, 1.66, 5.5], [4.57, 8.93, 7.45], [2.43, 1.86, 8.68], [0.95, 4.37, 3.89], [8.17, 10.51, 2.92], [8.57, 13.29, 7.9], [1.85, 8.12, 13.58], [0.79, 0.58, 10.05], [4.65, 5.77, 13.98], [7.52, 4.61, 9.6], [2.54, 10.11, 5.02], [8.72, 4.61, 0.38], [1.38, 6.99, 6.14], [3.56, 1.95, 2.83], [4.33, 3.59, 10.9], [12.96, 12.77, 1.27], [1.4, 13.4, 6.49], [4.34, 5.66, 8.0], [10.9, 4.37, 8.76]], "S": [[6.66, 13.12, 6.72], [6.42, 11.9, 2.98], [10.07, 0.4, 6.9], [1.31, 13.42, 11.74], [4.55, 2.44, 0.83], [7.69, 5.97, 4.65], [3.73, 14.01, 3.36], [5.42, 5.83, 1.97], [1.52, 2.71, 2.47], [7.97, 14.05, 9.9], [9.92, 8.39, 9.15], [4.58, 13.39, 10.09], [12.33, 12.06, 13.43], [12.19, 8.51, 0.33], [4.31, 8.85, 5.08], [2.58, 5.5, 4.95], [1.24, 10.3, 13.87], [0.88, 13.57, 1.1], [1.26, 4.01, 8.7], [7.52, 3.03, 6.6], [12.94, 11.11, 2.78], [9.94, 6.13, 1.5], [4.12, 5.73, 10.53], [7.95, 3.05, 1.81], [9.9, 5.82, 7.36], [6.81, 10.55, 9.3], [4.51, 2.45, 8.96], [2.41, 10.88, 2.93], [9.5, 10.42, 11.79], [7.23, 8.53, 2.65], [6.03, 7.17, 7.68], [5.02, 2.96, 4.15], [9.45, 3.36, 10.02], [10.29, 3.2, 4.65], [2.82, 2.57, 12.07], [2.53, 7.39, 7.98], [2.78, 0.97, 6.69], [12.11, 2.84, 7.75], [2.8, 11.66, 6.67], [0.51, 5.19, 12.35], [13.49, 6.24, 6.66], [13.49, 1.93, 11.1], [9.59, 10.87, 1.23], [0.65, 8.88, 5.22], [8.06, 0.54, 3.81], [0.05, 2.89, 5.28], [12.36, 5.47, 10.05], [9.11, 11.14, 4.85], [0.25, 13.51, 4.6], [10.03, 11.65, 8.16]], "Te": [[6.71, 3.01, 11.82], [10.64, 3.36, 13.29], [7.57, 6.98, 11.17], [4.45, 8.38, 13.84], [12.23, 2.68, 1.21], [3.13, 9.9, 10.54], [6.74, 11.64, 13.0], [0.71, 10.4, 9.46], [10.95, 8.35, 4.18], [13.67, 5.91, 2.46], [13.18, 8.83, 11.03], [1.92, 7.11, 1.79], [4.35, 12.72, 13.9], [11.21, 0.29, 2.09], [13.61, 13.67, 8.13]]}}, "density": {"method": "The volume that VASP's r²SCAN+rVV10 gave after the learned potential's quench.", "known_error": "It was about 4% under the measured density in 32 chalcogenide glasses and films.", "g_per_cm3": 3.52}, "thermal_conductivity": {"method": "Calculated by the harmonic theory of Allen and Feldman, in r²SCAN+rVV10 without spin, by our plane-wave PAW DFT code. That relaxed the cell's atoms again at its volume, to 0.003 eV/Å, and found its force constants by perturbation theory, at 300 eV and Γ. They were interpolated to 4×4×4 wavevectors, with the long-ranged forces of the Born charges. A mode's diffusivity sums its couplings to the others by the heat flux, and we gave that sum's delta function a Gaussian's standard deviation of 0.52 meV, which is four spacings of the lower half of the modes. The modes have Bose–Einstein statistics, and the structure is frozen at every temperature. Anharmonicity, the long free paths of sound waves, any electrons' heat and a film's interfaces are left out.", "known_error": "It usually reads low, and it failed its check on changes. For about 35 chalcogenide glasses and films at room temperature, it gave a median of about 0.75 of the measured value, and 0.6 to 1.15 for eight in ten. Most bulk selenides read about 0.7, as did Ge₂Sb₂Te₅, the best-measured film, while one laboratory's films and two Te-rich glasses mostly read high. It followed the changes among bulk Ge–Ga–Se glasses, but among like tellurides it did worse than assuming none. Other temperatures are unchecked, and many such glasses soften or crystallise below 600 K.", "at_300_k_w_per_m_k": 0.186, "along_x_y_and_z_at_300_k_w_per_m_k": [0.151, 0.247, 0.159], "by_temperature_w_per_m_k": {"100 K": 0.152, "150 K": 0.168, "200 K": 0.177, "250 K": 0.182, "300 K": 0.186, "400 K": 0.189, "500 K": 0.191, "600 K": 0.192}}, "dielectric_response": {"method": "Perturbation theory in r²SCAN+rVV10 by our DFT code, on one shifted k-point, with the ions' part from the harmonic modes at Γ. One soft mode can dominate that part in a cell.", "known_error": "These weren't checked against measurements, and defect levels in a quenched cell's gap can inflate them. In 99 chalcogenide cells the electronic constant was a median 6% above that of a method in VASP, and the static one 9%.", "electronic_dielectric_constant": 6.37, "static_dielectric_constant": 9.27, "mean_born_charges_e": {"Ge": 2.38, "S": -1.54, "Te": -0.42}}, "run_times": ["r²SCAN+rVV10 relaxation, perturbation theory with a field and Allen–Feldman sums in our DFT code (100 atoms): 813 s on 16 vCPUs (AMD EPYC)."]}